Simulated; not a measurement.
{"formula": "CsTa3O6(SeO3)2", "space_group": "P-3m1", "property": "self-trapping of a carrier as a small polaron", "of": {"carrier": "electron"}, "method": {"name": "r²SCAN supercell at one k-point, searched from several distortions in PBEsol, with the carrier's self-interaction avoided by taking its energy from an orbital of the distorted, neutral cell and its forces from a run with a twentieth of it", "program": "VASP 6.6.1, with our DFT code for the permittivities", "known_error": "In 34 cases in oxides and halides, of which only three were free holes, it agreed with measurement on whether a carrier traps itself."}, "notes": ["A starting distortion around a single atom was calculated for Ta, and for no other element.", "Only a few of the crystal's bonds and sites were distorted, so a trap elsewhere isn't ruled out.", "The values leave out spin–orbit coupling.", "The remaining notes are on the crystal's structure and ground state.", "In a wide-gap oxide of Ti, V, Nb, Ta, Mo or W, the gap in r²SCAN is typically 0 to 15% below the measured edge of absorption, by our tests."], "structure": {"cell": {"a": 5.549, "c": 10.662}, "sites": [["Cs", "1a", 0, 0, 0], ["Ta", "1b", 0, 0, 0.5], ["Ta", "2d", "1/3", "2/3", 0.3016], ["Se", "2d", "1/3", "2/3", 0.7501], ["O", "6i", 0.1658, 0.8342, 0.3918], ["O", "6i", 0.4925, 0.5075, 0.8233]], "relaxed_in": "r²SCAN", "starting_structure": "a measured one from the Crystallography Open Database"}, "values": {"trapping_energy_eV": 0.0}, "ground_state": {"method": "r²SCAN", "program": "our DFT code", "energy_above_hull_meV_per_atom": 0, "magnetic_order": "none"}, "notes_on_the_results": {"notes": ["The supercell has 54 atoms, and its images lie 9.6 Å apart. In that cell, at one mean-value k-point, away from Γ, VASP relaxed three starting distortions with PBEsol, in which none bound the electron, and then the likeliest of them with r²SCAN. In r²SCAN, at that k-point, the undistorted cell's lowest empty orbital is 93% on Ta, counting only what lies within spheres about the atoms, which would miss much of it if it is s-like.", "No self-trapped electron was found. From the likeliest starting structure it spread too far to count as localised in both functionals, even when the forces that it exerts on the atoms were artificially increased. So the trapping energy is given as 0. A large polaron, wider than the cell, isn't ruled out."]}, "run_times": {"this_property": ["Our DFT code, r²SCAN single point (18 atoms, 48 k-points): 10 s on 4 vCPUs (Intel Xeon).", "Our DFT code, r²SCAN DFPT Γ-point phonons, permittivity and Born charges with their ground state (18 atoms, 48 k-points, further k-points of its own for the field's response): 40 s on 16 vCPUs (AMD EPYC).", "pydefect, finite-size charge corrections, 3 runs: 2 to 3 s each on 4 vCPUs (AMD EPYC), summing to 8 s."]}}